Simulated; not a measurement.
{"formula": "Sc2TiNi3", "space_group": "Immm", "property": "relaxed structure and formation energy", "method": {"name": "r²SCAN", "program": "dft", "known_error": "On alloys and other crystals with few anions or none in our tests, it missed measured formation enthalpies by 0.05 eV per atom and volumes by 1.5% on average. Its competing phases and elements may have used any of our builds. Put on one zero, their energies agreed within 0.13 meV per atom in nine of ten, but about one magnetic run in fifty ended in another state."}, "notes": ["A learned potential took the relaxation's first steps, and DFT finished it. No distortion of lower symmetry was looked for, except any that an order of spins or orbitals brings, so the crystal may be unstable against one.", "The hull is built from a list of measured and predicted phases of these elements, in the same method. Most of those were relaxed by a learned potential and then loosely by DFT, which in a few left the potential's cell as it was.", "In our tests the cohesive energies of 22 transition metals missed by 0.4 eV per atom on average, and a compound carries its elements' errors in proportion.", "The states at the Fermi level are averaged over about 0.1 eV.", "A label such as Ni1 counts that element's sites, in the structure's order.", "The formation energy is relative to hcp Sc (ferromagnetic in r²SCAN, unlike the real metal; the moments lower that metal by about 40 meV per Sc atom), ω-Ti (lower in r²SCAN than its usual form) and ferromagnetic fcc Ni."], "caution": "Some of these results are doubtful; see the notes after them.", "values": {"formation_energy_eV_per_atom": -0.459, "energy_above_hull_meV_per_atom": 0, "cohesive_energy_eV_per_atom": 4.91, "band_gap_eV": 0.0, "states_at_fermi_level_per_eV_per_atom": 0.54, "unenhanced_sommerfeld_coefficient_mJ_per_K2_per_mol_of_atoms": 1.28, "density_g_per_cm3": 5.71, "volume_Å3_per_atom": 15.21, "magnetic_order": "none", "dimensions_of_bonding": 3, "is_polar": false, "nearest_neighbours_Å": {"Ti–Ni": 2.42, "Sc–Ni": 2.66}, "neighbours": {"Sc": "7 Ni (4 at 2.66, 1 at 2.77 and 2 at 2.89 Å), 6 Sc (2 at 3.17 and 4 at 3.39 Å) and 2 Ti at 3.17 Å", "Ti": "8 Ni (4 at 2.42 and 4 at 2.59 Å), 2 Ti at 3.17 Å and 4 Sc at 3.17 Å", "Ni1": "4 Ti at 2.59 Å, 6 Ni (4 at 2.75 and 2 at 3.17 Å) and 4 Sc at 2.89 Å", "Ni2": "2 Ti at 2.42 Å (82° apart), 5 Sc (4 at 2.66 and 1 at 2.77 Å) and 2 Ni at 2.75 Å"}, "lowest_mixture_of_other_formulas": [{"formula": "Sc6Ti7Ni16", "space_group": "Fm-3m", "share_of_atoms": 0.483, "formation_energy_eV_per_atom": -0.462, "structure_is_by_analogy": true}, {"formula": "ScNi", "space_group": "Pm-3m", "share_of_atoms": 0.367, "formation_energy_eV_per_atom": -0.466, "structure_is_from": "the Materials Project"}, {"formula": "ScTiNi", "space_group": "Pnma", "share_of_atoms": 0.15, "formation_energy_eV_per_atom": -0.355, "structure_is_by_analogy": true}], "energy_above_that_mixture_meV_per_atom": -12}, "structure": {"cell": {"a": 3.17, "b": 4.109, "c": 14.016}, "sites": [["Sc", "4i", 0, 0, 0.3277], ["Ti", "2b", 0, 0.5, 0.5], ["Ni", "2d", 0.5, 0, 0.5], ["Ni", "4i", 0, 0, 0.1302]], "relaxed_in": "r²SCAN", "before_relaxation": {"source": "a calculated one from the Alexandria database", "space_group": "Pmmn", "origin_choice": 2, "cell": {"a": 4.34, "b": 13.731, "c": 3.074}, "sites": [["Sc", "4e", 0.25, 0.5814, 0.0133], ["Ti", "2a", 0.25, 0.25, 0.9902], ["Ni", "2b", 0.25, 0.75, 0.51], ["Ni", "4e", 0.25, 0.1087, 0.4883]]}}, "notes_on_the_results": {"notes": ["The crystal's relaxation moved far from the starting structure.", "The crystal's relaxation began in space group Pmmn with 12 atoms in the primitive cell, and ended within 0.03 Å of the higher symmetry of space group Immm.", "Learned potentials relaxed some other structures of this formula and put them higher, and DFT didn't calculate them, so one may still be lower. The nearest is in space group Pmmn, and is estimated to lie about 15 meV per atom higher.", "The relaxed crystal is itself among the listed phases, one built by analogy with a form of Sc₂TiPt₃.", "No lower state came from starting with parallel or opposed spins."]}, "run_times": {"relaxation_and_ground_state": ["The learned potential PET-OMat, first guess at the structure, which DFT may not use (12 atoms): 8 s on 4 vCPUs (AMD EPYC).", "r²SCAN single point, 24 runs: from 5 s (6 atoms, 400 k-points, light settings) to 99 s (24 atoms, 96 k-points, spin-polarised, light settings) on 4 vCPUs, summing to 12 min.", "r²SCAN relaxation, 4 runs: from 9 s (6 atoms, 405 k-points, 4 steps) to 53 s (12 atoms, 216 k-points, 14 steps) on 4 vCPUs, summing to 2.4 min.", "r²SCAN single point with band energies (6 atoms, 480 k-points, bands at 512 k-points): 44 s on 4 vCPUs (AMD EPYC 7R32).", "Together these used 63 vCPU-minutes."]}}